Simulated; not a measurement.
{"material": "amorphous Si₀.₈Sc₀.₂O₁.₉ on 4H-SiC", "family": "amorphous insulators on GaN and silicon carbide", "design": {"channel": "4H-SiC", "host": "Si", "guest": "Sc", "share": 0.2, "nitrogen": 0}, "what": "one cell of amorphous Si₀.₈Sc₀.₂O₁.₉", "formula": "Sc8O76Si32", "method": "Quenched from the melt with the learned potential PET-MAD, which also gave the vibrations, and relaxed with its cell in r²SCAN (our DFT code). The gap with vibrations is from one snapshot, so its difference from the gap at rest is noisy. A gap is at Γ. It passes over one filled level for every 20 anions, and up to as many empty ones that are spread over fewer than ten atoms. The optical permittivity is from r²SCAN in VASP.", "check_against_measurements": {"summary": "Barriers for holes were compared with 18 photoemission values from three groups, mostly of simple oxides on GaN. A change of insulator within one group's values was 0.63 eV off, against 1.03 eV for predicting no change, but among the metal oxides alone it was hardly better than predicting no change. Barriers for electrons failed the same check (1.6 eV off, no better than no change), and oxynitrides, the interface's own dipole and the other properties are unchecked.", "properties": {"barrier for holes": {"bar": "missed, with an error in a change of 0.63 eV, where 0.5 was allowed and predicting no change gives 1.03", "least_change_taken_as_resolved": "0.65 eV"}}, "failed": {"barrier for electrons": "an error in a change of 1.63 eV, against a bar of 0.50 and 1.60 for predicting no change"}}, "known_limit": "Against 12 measured cases on GaN and SiC, ten of this method's conduction edges were within about 0.8 eV, as often high as low. MgO's was about 3 eV too low, and that of an oxide of Al and Ti 1.5 eV too high. So a change in the barrier for electrons between insulators was no better than predicting none.", "caveats": ["By our own rule, a cell is partly crystallised if its cations' strongest Bragg peak is over half a perfect crystal's. Glassy ones have 0.15 to 0.4 of it, and some lie between.", "The hybrid's gaps of these glasses can miss those of real films by about 2 eV either way. Silica's is 9.9 eV against a measured 8.9 (Afanas'ev and Stesmans, 2000), and MgO's barriers on GaN are 2.3 eV for holes and 0.1 for electrons, against a measured 1.2 and 2.8 (Supardan and colleagues, 2019)."], "quench_ps": 13.8, "partly_crystallised": false, "density_g_cm3": 2.367, "optical_permittivity_zz": 2.335, "gap_ev": {"r2scan": 5.177, "hse06": 6.603, "dielectric_dependent_pbe0": 9.088, "dielectric_dependent_pbe0_with_vibrations": 8.959}, "cations": {"Sc": {"anions_around": 5.0, "median_bond_angstrom": 2.088}, "Si": {"anions_around": 4.0, "median_bond_angstrom": 1.624}}, "largest_force_left_ev_angstrom": 0.034, "structure_from_learned_potential": {"lattice_angstrom": [[12.025, 0.0, 0.0], [0.0, 12.025, 0.0], [0.0, 0.0, 12.025]], "sites_fractional": [["O", 0.4659, 0.5564, 0.7186], ["Si", 0.9934, 0.3146, 0.5941], ["O", 0.0039, 0.0431, 0.0649], ["Si", 0.1994, 0.304, 0.7084], ["Si", 0.291, 0.0215, 0.9172], ["O", 0.6296, 0.2883, 0.2202], ["O", 0.9061, 0.6234, 0.6166], ["Si", 0.5395, 0.196, 0.2509], ["Sc", 0.1777, 0.7881, 0.1515], ["O", 0.7313, 0.0543, 0.9874], ["O", 0.7971, 0.5377, 0.7827], ["O", 0.9471, 0.8341, 0.5883], ["O", 0.1524, 0.9015, 0.6149], ["O", 0.4954, 0.753, 0.9721], ["Si", 0.5994, 0.2127, 0.7057], ["O", 0.743, 0.6999, 0.271], ["O", 0.5338, 0.6537, 0.3249], ["Si", 0.7058, 0.1722, 0.9244], ["O", 0.9898, 0.873, 0.1943], ["O", 0.7703, 0.7724, 0.7007], ["O", 0.4643, 0.1668, 0.1416], ["Si", 0.322, 0.9139, 0.3549], ["O", 0.2601, 0.9921, 0.4463], ["Si", 0.6179, 0.7273, 0.0216], ["O", 0.1123, 0.378, 0.2618], ["O", 0.2011, 0.3807, 0.0491], ["Si", 0.7271, 0.3674, 0.2713], ["Sc", 0.0907, 0.5669, 0.6156], ["O", 0.2239, 0.3024, 0.8419], ["Si", 0.963, 0.9354, 0.3127], ["O", 0.9402, 0.6786, 0.3609], ["Sc", 0.2946, 0.5833, 0.7645], ["Si", 0.0684, 0.8419, 0.5306], ["O", 0.7955, 0.2623, 0.9531], ["O", 0.2033, 0.4411, 0.6738], ["Si", 0.6594, 0.8366, 0.74], ["O", 0.1412, 0.6775, 0.2693], ["O", 0.3503, 0.7097, 0.65], ["O", 0.3964, 0.9392, 0.631], ["O", 0.5307, 0.0379, 0.4882], ["Si", 0.0865, 0.1452, 0.0395], ["O", 0.3174, 0.3253, 0.2159], ["Si", 0.8469, 0.7464, 0.5977], ["O", 0.875, 0.2612, 0.5674], ["Si", 0.5154, 1.0, 0.6157], ["O", 0.5093, 0.1144, 0.6843], ["Si", 0.6386, 0.6174, 0.2479], ["Si", 0.8239, 0.7494, 0.3621], ["O", 0.2606, 0.9875, 0.7895], ["O", 0.3074, 0.7208, 0.0858], ["O", 0.5279, 0.6993, 0.5327], ["O", 0.6926, 0.1614, 0.7894], ["Si", 0.1924, 0.3185, 0.1683], ["Si", 0.4617, 0.193, 0.0092], ["O", 0.1059, 0.7119, 0.4985], ["O", 0.4012, 0.3124, 0.9794], ["O", 0.7738, 0.7345, 0.4864], ["O", 0.8444, 0.8827, 0.3479], ["O", 0.5839, 0.8597, 0.3802], ["Si", 0.7498, 0.5445, 0.9132], ["O", 0.0236, 0.2555, 0.0079], ["O", 0.5572, 0.7495, 0.7432], ["O", 0.3098, 0.7297, 0.8614], ["O", 0.0952, 0.5267, 0.4277], ["O", 0.425, 0.9824, 0.3023], ["O", 0.8718, 0.8861, 0.9955], ["O", 0.0908, 0.8381, 0.0176], ["O", 0.2696, 0.2093, 0.6448], ["O", 0.3317, 0.4838, 0.8928], ["Si", 0.7556, 0.3183, 0.5324], ["Si", 0.3621, 0.7758, 0.9784], ["Si", 0.743, 0.9219, 0.9758], ["O", 0.6366, 0.4736, 0.9181], ["O", 0.1867, 0.0917, 0.9663], ["O", 0.6741, 0.4924, 0.2751], ["O", 0.399, 0.101, 0.9351], ["O", 0.5854, 0.2125, 0.9689], ["O", 0.6066, 0.0844, 0.2932], ["Sc", 0.503, 0.4388, 0.8451], ["Si", 0.9874, 0.9093, 0.0596], ["Si", 0.0714, 0.6532, 0.3755], ["Si", 0.1395, 0.4006, 0.3932], ["O", 0.2741, 0.3924, 0.4151], ["O", 0.6031, 0.6381, 0.1211], ["O", 0.9936, 0.0639, 0.3084], ["O", 0.152, 0.6661, 0.719], ["O", 0.4584, 0.2447, 0.352], ["O", 0.1554, 0.1844, 0.1584], ["O", 0.9657, 0.4391, 0.6522], ["O", 0.7597, 0.4453, 0.5856], ["O", 0.0541, 0.8941, 0.4079], ["O", 0.7448, 0.3291, 0.4011], ["O", 0.532, 0.3171, 0.7506], ["Si", 0.8459, 0.5084, 0.6653], ["Sc", 0.2574, 0.8223, 0.7283], ["Sc", 0.2672, 0.0464, 0.6152], ["Si", 0.3306, 0.2863, 0.3453], ["O", 0.064, 0.3298, 0.48], ["O", 0.3274, 0.9084, 0.9822], ["O", 0.6695, 0.8468, 0.0615], ["O", 0.6913, 0.8947, 0.8543], ["O", 0.2389, 0.1935, 0.3708], ["O", 0.849, 0.5029, 0.9895], ["O", 0.7071, 0.6736, 0.9343], ["Si", 0.4813, 0.678, 0.6578], ["Sc", 0.1586, 0.0701, 0.3105], ["O", 0.2296, 0.9161, 0.2543], ["O", 0.3742, 0.795, 0.3971], ["Sc", 0.8887, 0.3517, 0.0438], ["Si", 0.544, 0.9893, 0.3648], ["Si", 0.2828, 0.3687, 0.9428], ["Si", 0.504, 0.752, 0.4101], ["O", 0.6596, 0.2454, 0.588], ["O", 0.6242, 0.929, 0.6495], ["O", 0.0699, 0.2598, 0.6877], ["O", 0.8371, 0.3581, 0.2002]]}, "structure_after_r2scan": {"lattice_angstrom": [[12.107, 0.343, -0.042], [0.343, 11.891, -0.122], [-0.042, -0.122, 12.068]], "sites_fractional": [["O", 0.4611, 0.572, 0.7231], ["Si", 0.0035, 0.3088, 0.5789], ["O", 0.0134, 0.0418, 0.0643], ["Si", 0.2045, 0.2982, 0.7004], ["Si", 0.2973, 0.0121, 0.9164], ["O", 0.6402, 0.2744, 0.2136], ["O", 0.9054, 0.6187, 0.6136], ["Si", 0.5488, 0.1869, 0.2401], ["Sc", 0.1797, 0.789, 0.1603], ["O", 0.7141, 0.0579, 0.9919], ["O", 0.8074, 0.5301, 0.7833], ["O", 0.9401, 0.8331, 0.6045], ["O", 0.1415, 0.9003, 0.6259], ["O", 0.492, 0.7446, 0.972], ["Si", 0.6191, 0.2214, 0.7062], ["O", 0.742, 0.6936, 0.2777], ["O", 0.5351, 0.6539, 0.332], ["Si", 0.6992, 0.1795, 0.9315], ["O", 0.9959, 0.8786, 0.2001], ["O", 0.7608, 0.7559, 0.7022], ["O", 0.4774, 0.1554, 0.1304], ["Si", 0.3156, 0.9246, 0.3637], ["O", 0.2369, 0.9957, 0.4514], ["Si", 0.6163, 0.7275, 0.0228], ["O", 0.1128, 0.3863, 0.2544], ["O", 0.1882, 0.389, 0.0407], ["Si", 0.7274, 0.3596, 0.2689], ["Sc", 0.0878, 0.5609, 0.6132], ["O", 0.2107, 0.3043, 0.8352], ["Si", 0.9568, 0.9398, 0.3185], ["O", 0.9415, 0.6816, 0.3594], ["Sc", 0.2922, 0.5789, 0.7642], ["Si", 0.0578, 0.8434, 0.5418], ["O", 0.7789, 0.264, 0.9855], ["O", 0.2053, 0.4348, 0.6644], ["Si", 0.6572, 0.8385, 0.7419], ["O", 0.1467, 0.6853, 0.2809], ["O", 0.3359, 0.7327, 0.6674], ["O", 0.4165, 0.9639, 0.6044], ["O", 0.5674, 0.0567, 0.4871], ["Si", 0.0882, 0.1439, 0.0318], ["O", 0.3158, 0.3234, 0.2026], ["Si", 0.8432, 0.7458, 0.6011], ["O", 0.8892, 0.2561, 0.5486], ["Si", 0.5349, 0.0172, 0.6092], ["O", 0.5319, 0.1249, 0.691], ["Si", 0.6379, 0.6169, 0.2511], ["Si", 0.8224, 0.7536, 0.3613], ["O", 0.2688, 0.9729, 0.7896], ["O", 0.313, 0.7167, 0.0984], ["O", 0.5122, 0.7058, 0.5408], ["O", 0.7116, 0.1769, 0.7967], ["Si", 0.1906, 0.3238, 0.1578], ["Si", 0.4588, 0.1816, 0.0011], ["O", 0.1004, 0.7113, 0.5072], ["O", 0.3733, 0.2882, 0.9855], ["O", 0.7761, 0.7461, 0.4865], ["O", 0.8376, 0.8868, 0.3385], ["O", 0.5762, 0.859, 0.389], ["Si", 0.7545, 0.5422, 0.9111], ["O", 0.0182, 0.2507, 0.9916], ["O", 0.547, 0.768, 0.7482], ["O", 0.2977, 0.7134, 0.8768], ["O", 0.0966, 0.528, 0.4278], ["O", 0.4177, 0.9992, 0.3317], ["O", 0.8672, 0.8929, 0.0094], ["O", 0.0882, 0.8287, 0.0214], ["O", 0.2854, 0.201, 0.6472], ["O", 0.3341, 0.4707, 0.8859], ["Si", 0.7649, 0.3145, 0.5269], ["Si", 0.3589, 0.7647, 0.9865], ["Si", 0.7372, 0.924, 0.9801], ["O", 0.6433, 0.4751, 0.9124], ["O", 0.1923, 0.0907, 0.9604], ["O", 0.6681, 0.486, 0.2677], ["O", 0.4095, 0.0787, 0.9308], ["O", 0.57, 0.2226, 0.9487], ["O", 0.6068, 0.0675, 0.2817], ["Sc", 0.5097, 0.449, 0.8392], ["Si", 0.9874, 0.9093, 0.0654], ["Si", 0.0722, 0.6577, 0.3803], ["Si", 0.1442, 0.4019, 0.3854], ["O", 0.2781, 0.3918, 0.4044], ["O", 0.6051, 0.6442, 0.1251], ["O", 0.9856, 0.0688, 0.3159], ["O", 0.1427, 0.6573, 0.726], ["O", 0.465, 0.2444, 0.3365], ["O", 0.1506, 0.1909, 0.1496], ["O", 0.9721, 0.432, 0.6451], ["O", 0.7663, 0.4429, 0.5825], ["O", 0.0369, 0.8925, 0.42], ["O", 0.7387, 0.3245, 0.3988], ["O", 0.5485, 0.3347, 0.7366], ["Si", 0.851, 0.5043, 0.6626], ["Sc", 0.2176, 0.8123, 0.7566], ["Sc", 0.27, 0.036, 0.6185], ["Si", 0.3356, 0.284, 0.3304], ["O", 0.0727, 0.3272, 0.4669], ["O", 0.3195, 0.8993, 0.9881], ["O", 0.6615, 0.8502, 0.059], ["O", 0.6979, 0.8948, 0.8549], ["O", 0.248, 0.1922, 0.3543], ["O", 0.8512, 0.5006, 0.9922], ["O", 0.7075, 0.6733, 0.935], ["Si", 0.4677, 0.6974, 0.6669], ["Sc", 0.1493, 0.0806, 0.306], ["O", 0.2308, 0.927, 0.2553], ["O", 0.3683, 0.8005, 0.3963], ["Sc", 0.889, 0.3496, 0.0513], ["Si", 0.5459, 0.9933, 0.3713], ["Si", 0.2728, 0.3645, 0.9365], ["Si", 0.4975, 0.7551, 0.4164], ["O", 0.682, 0.2399, 0.5901], ["O", 0.6354, 0.9307, 0.6482], ["O", 0.0821, 0.2479, 0.6683], ["O", 0.843, 0.3533, 0.2081]]}, "run_times": ["r²SCAN and HSE06 on the channel's crystal in our DFT code (8 atoms): 8 s on 16 vCPUs (Intel Xeon).", "melt, quench and vibrations of the glass with PET-MAD, 6 runs (116 atoms): 1,742 to 3,213 s each on 4 vCPUs (AMD EPYC, Intel Xeon).", "r²SCAN relaxation of the glass in our DFT code, 6 runs (116 atoms): 104 to 599 s each on 16 vCPUs (AMD EPYC, Intel Xeon).", "levels of the glass in our DFT code, once with HSE06 and twice with dielectric-dependent PBE0, 6 runs (116 atoms): 260 to 508 s each on 16 vCPUs (AMD EPYC, Intel Xeon).", "melt and quench of the insulator on the channel with PET-MAD, 10 runs (296 atoms): 792 to 1,860 s each on 16 vCPUs (AMD EPYC, Intel Xeon).", "r²SCAN relaxation of the stack in our DFT code, 10 runs (392 atoms): 234 to 524 s each on 16 vCPUs (AMD EPYC, Intel Xeon)."]}